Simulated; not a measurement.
{"formula": "Ba2Ta2O7", "space_group": "Imma", "property": "orbital make-up of the electronic states", "method": {"name": "r²SCAN, with Löwdin's projections of the states", "program": "our DFT code", "known_error": "In our tests on 61 crystals, our DFT code and VASP agreed within 0.05 eV on a centre and 1 point on a share nine times in ten, but another choice of orbitals often changes a share by 10 to 60% of itself, and typically moves a centre by 0.1 eV, or by 0.3 for an early metal's d and 0.7 for a metal's p."}, "notes": ["Our DFT code projects the states on free atoms' orbitals, made orthogonal by Löwdin's method, and our own script averages over energy, so counts and shares are approximate.", "A shell's centre is the mean energy of the middle 80% of its filled states, over all its element's atoms, and its marks are the means around their 10% and 90% points. Its count includes its share of the bonds, so a formally empty shell has one too.", "What a shell has below the lowest energy that is counted, as in the 2s bands of N, O and F, is left out, so its count can be short.", "Energies are from the valence-band top, and states are counted down to −12 eV, or −17 for Ba 5p. A shell may have gaps between its marks, so its centre is a mean and needn't be a level. Weight in a distant band can pull a mark far out, and the centre too.", "The shares of the highest filled and the lowest empty state are means over any states that are degenerate with them. Those within 0.3 eV can differ, since a flatter band nearby can outweigh that state.", "The rest of the states lies in shells that aren't named, such as most elements' outer s, or in no orbital, as between the atoms. Most metals' empty p shells aren't projected on, so their neighbours' counts and shares take in part of that weight.", "The empty d shell of Ba is projected on for the shares, and not for the counts.", "The d shell of Ba is wide enough to take in part of the neighbours' states, so its weight in the filled states can be too high.", "These states are calculated without spin–orbit coupling, which would split Ba 5p and Ta 5d.", "The remaining notes are on the crystal's structure and ground state.", "In a wide-gap oxide of Ti, V, Nb, Ta, Mo or W, the gap in r²SCAN is typically 0 to 15% below the measured edge of absorption, by our tests.", "With spin–orbit coupling a gap in r²SCAN is usually too narrow, so it needn't be nearer the real one than the gap without."], "values": {"filled_shells": {"Ba 5p": {"electrons_per_atom": 5.9, "centre_eV": -10.36, "lower_mark_eV": -10.9, "upper_mark_eV": -8.7}, "Ta 5d": {"electrons_per_atom": 2.3, "centre_eV": -3.57, "lower_mark_eV": -5.1, "upper_mark_eV": -1.8}, "O 2p": {"electrons_per_atom": 5.1, "centre_eV": -2.16, "lower_mark_eV": -4.5, "upper_mark_eV": -0.6}}, "shares_within_0.3_eV_of_the_valence_band_top_percent": {"O 2p": 93, "Ba 5d": 1, "Ta 5d": 1, "the rest": 5}, "shares_within_0.3_eV_of_the_conduction_band_bottom_percent": {"Ta 5d": 83, "O 2p": 11, "Ba 5d": 4, "the rest": 2}, "shares_of_the_highest_filled_state_percent": {"O 2p": 95, "Ta 5d": 1, "the rest": 3}, "shares_of_the_lowest_empty_state_percent": {"Ta 5d": 85, "O 2p": 8, "Ba 5d": 5, "the rest": 2}}, "structure": {"cell": {"a": 7.647, "b": 10.698, "c": 7.971}, "sites": [["Ba", "4a", 0, 0, 0], ["Ba", "4c", 0.25, 0.25, 0.25], ["Ta", "4b", 0, 0, 0.5], ["Ta", "4d", 0.25, 0.25, 0.75], ["O", "4e", 0, 0.25, 0.8358], ["O", "8h", 0, 0.0906, 0.2901], ["O", "16j", 0.1895, 0.1187, 0.5821]], "relaxed_in": "r²SCAN", "starting_structure": "a calculated one from the Materials Project"}, "ground_state": {"method": "r²SCAN", "program": "our DFT code", "energy_above_hull_meV_per_atom": 52, "magnetic_order": "none"}, "notes_on_the_results": {"notes": ["The highest energy at which Ba 5p holds most of the states is −9.69 eV, and the next band begins 4.20 eV above that.", "The remaining notes are on the crystal's structure and ground state.", "Another structure of this formula, one from the Materials Project in space group Cmcm, lies 38 meV per atom below the crystal."]}, "run_times": {"this_property": ["Our DFT code, r²SCAN single point with density of states, 2 runs (22 atoms, 4×4×4 k-mesh, 9×9×9 k-mesh for the density of states): 24 to 32 s each on 16 vCPUs (AMD EPYC).", "Of these, the runs added for the analysis of the shells (methods run: r²SCAN) used 8.5 vCPU-minutes.", "Of these, the runs added for the analysis of the band edges (methods run: r²SCAN) used 6.4 vCPU-minutes.", "A calculation may also rest on runs that weren't added for it."]}}